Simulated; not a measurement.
{"formula": "Ba5Se4S", "space_group": "Immm", "property": "relaxed structure and formation energy", "method": {"name": "r²SCAN+rVV10", "program": "dft", "known_error": "On compounds with a large volume per atom in our tests, it missed measured formation enthalpies by 0.06 eV per atom and volumes by 1.7% on average. Its competing phases and elements may have used any of our builds. Put on one zero, their energies agreed within 0.13 meV per atom in nine of ten, but about one magnetic run in fifty ended in another state."}, "notes": ["A learned potential took the relaxation's first steps, and DFT finished it. No distortion of lower symmetry was looked for, except any that an order of spins or orbitals brings, so the crystal may be unstable against one.", "The hull is built from a list of measured and predicted phases of these elements, in the same method. Most of those were relaxed by a learned potential and then loosely by DFT, which in a few left the potential's cell as it was.", "A label such as Ba1 counts that element's sites, in the structure's order.", "The formation energy is relative to bcc Ba, trigonal Se and orthorhombic S₈.", "Our list of phases has no other structure of this formula, so none was compared.", "The gap in r²SCAN+rVV10 is typically 20 to 30% too narrow, by our tests."], "values": {"formation_energy_eV_per_atom": -2.401, "energy_above_hull_meV_per_atom": 4, "cohesive_energy_eV_per_atom": 4.9, "band_gap_eV": 2.32, "gap_is_direct": false, "least_direct_gap_eV": 2.39, "density_g_per_cm3": 4.86, "volume_Å3_per_atom": 35.39, "magnetic_order": "none", "dimensions_of_bonding": 3, "is_polar": false, "nearest_neighbours_Å": {"Ba–S": 3.22, "Ba–Se": 3.28}, "neighbours": {"Ba1": "4 Se at 3.28 Å and 2 S at 3.28 Å [BaSe₄S₂ octahedron]", "Ba2": "6 Se (2 at 3.29 and 4 at 3.30 Å) [BaSe₆ octahedron]", "Ba3": "2 S at 3.22 Å and 4 Se (2 at 3.29 and 2 at 3.31 Å) [BaS₂Se₄ octahedron]", "Se1": "6 Ba (2 at 3.28, 2 at 3.29 and 2 at 3.30 Å)", "Se2": "6 Ba (2 at 3.29, 2 at 3.30 and 2 at 3.31 Å)", "S": "6 Ba (4 at 3.22 and 2 at 3.28 Å)"}, "lowest_mixture_of_other_formulas": [{"formula": "BaSe", "space_group": "Fm-3m", "share_of_atoms": 0.8, "formation_energy_eV_per_atom": -2.395, "structure_is_from": "the Materials Project"}, {"formula": "BaS", "space_group": "Fm-3m", "share_of_atoms": 0.2, "formation_energy_eV_per_atom": -2.448, "structure_is_from": "the Materials Project"}], "energy_above_that_mixture_meV_per_atom": 4}, "structure": {"cell": {"a": 4.64, "b": 6.57, "c": 23.216}, "sites": [["Ba", "2a", 0, 0, 0], ["Ba", "4i", 0, 0, 0.2007], ["Ba", "4i", 0, 0, 0.4036], ["Se", "4j", 0.5, 0, 0.0996], ["Se", "4j", 0.5, 0, 0.3016], ["S", "2d", 0.5, 0, 0.5]], "relaxed_in": "r²SCAN+rVV10", "before_relaxation": {"source": "a calculated one from the Alexandria database", "space_group": "Immm", "cell": {"a": 4.693, "b": 6.643, "c": 23.49}, "sites": [["Ba", "2a", 0, 0, 0], ["Ba", "4i", 0, 0, 0.2006], ["Ba", "4i", 0, 0, 0.4037], ["Se", "4j", 0.5, 0, 0.0996], ["Se", "4j", 0.5, 0, 0.3016], ["S", "2d", 0.5, 0, 0.5]]}}, "notes_on_the_results": {"notes": ["Through their 4 Se and 2 S, Ba1 and Ba3 each share edges with 12 Ba, and corners with 6 Ba (Ba–S/Se–Ba 177 to 180°). Through its 6 Se, Ba2 shares edges with 12 Ba, and corners with 6 Ba (Ba–Se–Ba 178 to 180°).", "The relaxed crystal is itself among the listed phases, one from Alexandria.", "No moments survive from a start with parallel spins.", "The band gap is indirect, from Γ to the zone-boundary point k = (0.5, 0, 0.5). The least direct gap lies at the zone-boundary point k = (0, 0, 1). Here k is in the reciprocal axes of the conventional cell."]}, "run_times": {"relaxation_and_ground_state": ["The learned potential PET-MAD, first guess at the structure, which DFT may not use (10 atoms): 13 s on 4 vCPUs (AMD EPYC).", "r²SCAN+rVV10 single point (10 atoms, 25 k-points, spin-polarised): 14 s on 4 vCPUs (AMD EPYC).", "r²SCAN+rVV10 relaxation (10 atoms, 25 k-points, 5 steps): 18 s on 4 vCPUs (AMD EPYC).", "r²SCAN+rVV10 relaxation (10 atoms, 120 k-points, 2 steps): 8 s on 16 vCPUs (AMD EPYC).", "r²SCAN+rVV10 single point with band energies (10 atoms, 25 k-points, bands at 59 k-points): 7 s on 16 vCPUs (AMD EPYC).", "r²SCAN+rVV10 single point with band energies (10 atoms, 25 k-points, bands at 13 k-points): 11 s on 4 vCPUs (AMD EPYC).", "Together these used 7.7 vCPU-minutes."]}}